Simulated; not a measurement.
{"title": "On HfF₄(100), HBr hands one Br to one Hf atom, and leaves with one of the surface's halogen atoms", "sort": "barrier of a ligand exchange", "process": "A model of a step in thermal atomic layer etching. Materials and reagents are varied systematically, so this pair needn't be a known or workable etch.", "equation": "F* + HBr → Br* + HF", "notation": "A star marks what is bound to the surface. Each gas is the one written molecule, though some would condense or form dimers, as those of Al and Ga do strongly.", "surface": "HfF₄(100). The reacting atom is one of the top Hf atoms, chosen for its low coordination. It starts with 6 F as neighbours, of which 1 F is terminal. Only paths that hand the ligand to that atom were searched.", "series": [{"series": "On fluorides and fluorinated surfaces, HBr hands one Br to a metal atom, and leaves with one of the surface's halogen atoms", "what_changes": "the surface", "here": "HfF₄(100)"}, {"series": "On surfaces of HfF₄, HBr hands one Br to a metal atom, and leaves with one of the surface's halogen atoms", "what_changes": "the face or the site", "here": "HfF₄(100)"}, {"series": "On HfF₄(100), a reagent hands one Br to one Hf atom, and leaves with one of the surface's halogen atoms", "what_changes": "the reagent", "here": "HBr"}, {"series": "On HfF₄(100), HL hands one L to one Hf atom, and leaves with one of the surface's halogen atoms", "what_changes": "the ligand L", "here": "Br"}], "method": {"slab": "The slab was cut from the crystal, at r²SCAN+rVV10's lattice, as a stoichiometric and nonpolar one whose ending the learned potential PET-MAD chose. Both its sides were relaxed in r²SCAN+rVV10 before its lowest atoms were held. For this record DFT relaxed all but the 54 held atoms of the slab's 160 (Hf₃₂F₁₂₈), in a periodic cell of 12.51 by 12.51 Å at 104° (1.52 nm²) that is 30 Å high.", "dft": "Plane-wave PAW DFT, with a cutoff of 570 eV (around which the plane waves fade out), the Γ point alone, Gaussian smearing of 0.02 eV and a dipole correction. Each gas is one molecule in a box, at the same cutoff. Structures were converged on r²SCAN+rVV10's own forces, to 0.03 eV/Å unless a doubt says otherwise, by our optimiser, in which a learned potential only chooses the next point. Each energy is then a single point with a search for lower electronic states, magnetic ones included. The values in HSE06-D3(BJ), rev-vdW-DF2, RPBE and ωB97M-V are such single points on r²SCAN+rVV10's structures, and not those methods' own minima or saddles. RPBE has no dispersion term, so can put a state that dispersion binds, as it does a large adsorbed molecule, far too high.", "search": "Paths were searched with the potential PET-MAD (PET-MAD-S 1.6, learned from r²SCAN without spin), with D3(BJ) added. From 15 choices of reacting atoms it relaxed 210 poses with the bonds half made, tried to climb from 36 of them to saddles, and drove the bonds from 20 other starts, and found 42 paths, repeats included. The choices were of these sorts: H goes to a terminal F of the same Hf atom; H goes to a terminal F that isn't bonded to that Hf atom; H goes to a bridging F of the same Hf atom; H goes to a bridging F that isn't bonded to that Hf atom. 6 of the lowest paths were then tried in DFT. The record gives one that runs downhill from the gas if there is one, and otherwise the lowest, preferring those without side reactions. Each saddle has a negative curvature in DFT, and was followed down on both sides. A lower path, or another reaction altogether, may exist. Any barrier between the gas and the path's start wasn't searched for in DFT. Where a path's products lie above its saddle, it was ranked mostly by their energy in the potential. The potential also searched for deeper bound states, from about 30 starts in which the ligand had already passed.", "zero_point_terms": "They are harmonic, from the vibrations of 9 atoms at and around the reacting bonds, with all the others held.", "warnings": "The optimiser's points go through the program's interface for dynamics, which can warn of a trajectory's energy whenever the search jumps to an unrelated structure. A real change of electronic state at a given structure shows against its single point, and is then listed as a doubt."}, "known_errors": ["This sort missed our check against the temperatures at which chlorosilanes begin to exchange Cl for F on fluoride powders, which tests only an order. Over 14 cases, the path's highest point over the free reagent in r²SCAN+rVV10 put 16 of 22 like pairs (73%) in the measured order, where the mark was 75% and chance gives 50%. No other reagent or sort of surface was tested. Si(CH₃)₄, which doesn't react, lay above SiCl₄ on 5 of the 5 fluorides that have both values, where the mark was 5 of 6. No single step's measured barrier was found.", "A search with twice the effort and another seed led DFT to a highest saddle or a product over 0.1 eV lower in 8 of 28 repeated cases (by up to 1.19 eV), and to another sort of outcome in 3. On bare oxides alone, it found a lower one in 4 of 7. A finer k-mesh changed 14 cases' energies by 0.003 eV on average (0.4% of their mean size), and by at most 0.01.", "Molecules and crystals passed our check of the changes between like cases, against measured or tabulated enthalpies, which include the vibrations that these energies lack. r²SCAN+rVV10's mean errors, with their shares of the enthalpies' mean size, were 0.17 eV (5%) for 19 sublimations of halides, 0.10 eV (9%) for 13 gaseous dimers and adducts, 0.31 eV (33%) for 9 gas reactions that each exchange two to four F for Cl (half of it from InF₃ alone) and 0.33 eV (35%) for 4 reactions that form gaseous acetylacetonates. In the first two groups its values mostly lie above the enthalpies. On r²SCAN+rVV10's structures the four shares were 4, 8, 50 and 52% in HSE06-D3(BJ); 11, 10, 39 and 46% in rev-vdW-DF2; 43, 42, 41 and 53% in RPBE; 4, 5, 35 and 24% in ωB97M-V.", "Energies are electronic ones, extrapolated to no smearing, with no zero-point, thermal or entropy terms and no spin–orbit coupling. They hold for this slab and coverage, and the slab's size wasn't varied for this case."], "doubts": ["Some of these results are doubtful; see the notes after them."], "reacting_bonds": {"site_and_mechanism": "H goes to a terminal F of the same Hf atom", "bonds_to_form": ["Br162–Hf30", "H161–F148"], "bonds_to_break": ["H161–Br162"], "bonds_free_to_break_or_stay": ["F148–Hf30"]}, "outcome": "One saddle was found on the path. This path's largest rise is from the adsorbed complex to the products apart. Off this path, a larger rise is the leaving molecule's desorption (with any later settling of the surface), after the exchange, from the most strongly bound state that a separate search found.", "values": [{"quantity": "barrier", "definition": "The energy of the saddle less that of the adsorbed complex. The path itself starts 0.04 eV above the latter, and no barrier between those two was calculated.", "eV": {"r²SCAN+rVV10": 0.6, "HSE06-D3(BJ)": 0.59, "rev-vdW-DF2": 0.54, "RPBE": 0.32, "ωB97M-V": 0.68}, "agreement": "The slab's 4 methods with dispersion span 0.14 eV, or 23% of r²SCAN+rVV10's value.", "zero_point_term_to_add_eV": {"r²SCAN+rVV10": -0.06}}, {"quantity": "saddle's energy from the gas", "definition": "The energy of the saddle less that of the reactants apart. It's negative where the saddle lies below the gas's level.", "eV": {"r²SCAN+rVV10": -0.1, "HSE06-D3(BJ)": -0.01, "rev-vdW-DF2": 0.03, "RPBE": 0.53, "ωB97M-V": 0.04}, "agreement": "The slab's 4 methods with dispersion disagree on the sign, and span 0.14 eV. RPBE, without dispersion, has the opposite sign to r²SCAN+rVV10.", "zero_point_term_to_add_eV": {"r²SCAN+rVV10": 0.01}}, {"quantity": "reverse barrier", "definition": "The energy of the saddle less that of the path's end.", "eV": {"r²SCAN+rVV10": 0.21, "HSE06-D3(BJ)": 0.26, "rev-vdW-DF2": 0.13, "RPBE": 0.08, "ωB97M-V": 0.3}, "agreement": "The slab's 4 methods with dispersion span 0.17 eV, or 81% of r²SCAN+rVV10's value.", "zero_point_term_to_add_eV": {"r²SCAN+rVV10": -0.11}}, {"quantity": "largest rise", "definition": "Each method's own largest rise from one state to a later one, between the reactants and the products, among the path's states that it calculated. In r²SCAN+rVV10 it's from the adsorbed complex to the products apart.", "eV": {"r²SCAN+rVV10": 0.94, "HSE06-D3(BJ)": 0.72, "rev-vdW-DF2": 0.77, "RPBE": 0.53, "ωB97M-V": 0.87}, "agreement": "The slab's 4 methods with dispersion span 0.22 eV, or 23% of r²SCAN+rVV10's value.", "zero_point_term_to_add_eV": {"r²SCAN+rVV10": -0.01}}, {"quantity": "adsorption energy", "definition": "The energy of the adsorbed complex less that of the reactants apart. It's negative where the gas binds, before it reacts. Only places near the reacting sites were searched.", "eV": {"r²SCAN+rVV10": -0.7, "HSE06-D3(BJ)": -0.6, "rev-vdW-DF2": -0.5, "RPBE": 0.21, "ωB97M-V": -0.64}, "agreement": "The slab's 4 methods with dispersion agree on the sign, and span 0.20 eV, or 29% of r²SCAN+rVV10's value. RPBE, without dispersion, has the opposite sign to r²SCAN+rVV10.", "zero_point_term_to_add_eV": {"r²SCAN+rVV10": 0.07}}, {"quantity": "reaction energy", "definition": "The energy of the products apart less that of the reactants apart. It's negative where the step releases energy. The surface after was relaxed from this path's end, and may not be in its lowest form.", "eV": {"r²SCAN+rVV10": 0.24, "HSE06-D3(BJ)": 0.12, "rev-vdW-DF2": 0.27, "RPBE": 0.41, "ωB97M-V": 0.23}, "agreement": "The slab's 4 methods with dispersion agree on the sign, and span 0.15 eV, or 63% of r²SCAN+rVV10's value. RPBE, without dispersion, has the same sign as r²SCAN+rVV10.", "zero_point_term_to_add_eV": {"r²SCAN+rVV10": 0.05}}, {"quantity": "reaction energy before anything leaves", "definition": "The energy of the path's end less that of the reactants apart.", "eV": {"r²SCAN+rVV10": -0.32, "HSE06-D3(BJ)": -0.26, "rev-vdW-DF2": -0.1, "RPBE": 0.45, "ωB97M-V": -0.25}, "agreement": "The slab's 4 methods with dispersion agree on the sign, and span 0.22 eV, or 69% of r²SCAN+rVV10's value. RPBE, without dispersion, has the opposite sign to r²SCAN+rVV10.", "zero_point_term_to_add_eV": {"r²SCAN+rVV10": 0.12}}, {"quantity": "desorption energy of what leaves", "definition": "The energy of the products apart less that of the path's end. It includes the surface's relaxation afterwards, and no barrier to it was searched for.", "eV": {"r²SCAN+rVV10": 0.56, "HSE06-D3(BJ)": 0.38, "rev-vdW-DF2": 0.37, "RPBE": -0.04, "ωB97M-V": 0.48}, "agreement": "The slab's 4 methods with dispersion agree on the sign, and span 0.19 eV, or 34% of r²SCAN+rVV10's value. RPBE, without dispersion, has the opposite sign to r²SCAN+rVV10.", "zero_point_term_to_add_eV": {"r²SCAN+rVV10": -0.07}}, {"quantity": "energy of the deepest bound state that a separate search found", "definition": "From the reactants apart. The potential proposed it, and DFT relaxed it. The way into it wasn't calculated. In it the exchange is done, and the molecule that is to leave is still adsorbed. It has the bonds Hf30–F148 2.15, Hf30–Br162 2.46, F141–H161 1.24 and F148–H161 1.06 Å.", "eV": {"r²SCAN+rVV10": -0.81, "HSE06-D3(BJ)": -0.73, "rev-vdW-DF2": -0.52, "RPBE": 0.21, "ωB97M-V": -0.69}, "agreement": "The slab's 4 methods with dispersion agree on the sign, and span 0.29 eV, or 36% of r²SCAN+rVV10's value. RPBE, without dispersion, has the opposite sign to r²SCAN+rVV10."}, {"quantity": "rise from that state", "definition": "The energy of the leaving gas and the surface after the step, less that state's. It is the leaving molecule's desorption (with any later settling of the surface), after the exchange, from the most strongly bound state that a separate search found. It matters only if the molecule reaches that state. The other values count from the path's own states.", "eV": {"r²SCAN+rVV10": 1.05, "HSE06-D3(BJ)": 0.85, "rev-vdW-DF2": 0.8, "RPBE": 0.19, "ωB97M-V": 0.92}, "agreement": "The slab's 4 methods with dispersion span 0.25 eV, or 24% of r²SCAN+rVV10's value."}], "rate_constants": {"about": "log₁₀ of rates in s⁻¹ over one saddle at one site, by harmonic transition-state theory. Each takes its method's energies, and r²SCAN+rVV10's quantum vibrations of the atoms that the zero-point terms cover, with those under 50 cm⁻¹ raised to that. The spread is that of the methods with dispersion. It isn't the whole error, since tunnelling, other paths, anharmonic motion and the other atoms' entropy are left out. None is given where a barrier is too low for the theory, or from a molecule that the method binds by under 3kT. They haven't been checked against measurements, and aren't rates of growth or etching.", "tables": [{"of": "From the gas over the saddle. It's for a free site and an ideal gas at 1 Torr, and holds while adsorbed molecules mostly desorb again. None is given where they would mostly fill the site. The products lie above this saddle, so the whole step can be far slower.", "rates": [{"celsius": 150, "log10_per_second": {"r²SCAN+rVV10": 3.2, "HSE06-D3(BJ)": 2.1, "rev-vdW-DF2": 1.6, "RPBE": -4.4, "ωB97M-V": 1.5}, "spread_in_decades": 1.7}, {"celsius": 250, "log10_per_second": {"r²SCAN+rVV10": 3.0, "HSE06-D3(BJ)": 2.1, "rev-vdW-DF2": 1.7, "RPBE": -3.1, "ωB97M-V": 1.6}, "spread_in_decades": 1.4}, {"celsius": 350, "log10_per_second": {"r²SCAN+rVV10": 2.9, "HSE06-D3(BJ)": 2.1, "rev-vdW-DF2": 1.8, "RPBE": -2.3, "ωB97M-V": 1.7}, "spread_in_decades": 1.2}]}, {"of": "From the adsorbed complex over the saddle. The molecule can desorb instead, so this doesn't rank gases by how readily they react. The products lie above this saddle, so the whole step can be far slower.", "rates": [{"celsius": 150, "log10_per_second": {"r²SCAN+rVV10": 6.1, "HSE06-D3(BJ)": 6.2, "rev-vdW-DF2": 6.9, "RPBE": null, "ωB97M-V": 5.1}, "spread_in_decades": 1.8}, {"celsius": 250, "log10_per_second": {"r²SCAN+rVV10": 7.4, "HSE06-D3(BJ)": 7.4, "rev-vdW-DF2": 8.0, "RPBE": null, "ωB97M-V": 6.6}, "spread_in_decades": 1.4}, {"celsius": 350, "log10_per_second": {"r²SCAN+rVV10": 8.2, "HSE06-D3(BJ)": 8.3, "rev-vdW-DF2": 8.7, "RPBE": null, "ωB97M-V": 7.6}, "spread_in_decades": 1.1}]}, {"of": "Backwards from the path's end over the saddle. The molecule can desorb instead, so this doesn't rank gases by how readily they react.", "rates": [{"celsius": 150, "log10_per_second": {"r²SCAN+rVV10": 11.4, "HSE06-D3(BJ)": 10.9, "rev-vdW-DF2": null, "RPBE": null, "ωB97M-V": 10.4}}, {"celsius": 250, "log10_per_second": {"r²SCAN+rVV10": 11.6, "HSE06-D3(BJ)": 11.2, "rev-vdW-DF2": null, "RPBE": null, "ωB97M-V": 10.8}}, {"celsius": 350, "log10_per_second": {"r²SCAN+rVV10": 11.8, "HSE06-D3(BJ)": 11.4, "rev-vdW-DF2": null, "RPBE": null, "ωB97M-V": 11.1}}]}]}, "states": {"about": "All of these are r²SCAN+rVV10's, unless a key names another method. An atom's number is its place in the cell, and a bonded neighbour is any atom within about 1.3 times the sum of the covalent radii, which at a saddle can be a mere contact. Energies count from the surface before the step, with any arriving gas far away. An imaginary wavenumber is from DFT's curvature along a direction that the optimiser's model gave, so its size is a lower limit. Stiff vibrations are the harmonic ones above 1300 cm⁻¹, of the atoms around the reacting bonds alone. A slab's gap and edges are those of the whole thin slab at its k-points, surface states and underside included, so they aren't the material's own. Where a molecule has no bound empty level, its LUMO is a state of its box. The dipole is the whole cell's, and is positive where its positive end is on top.", "in_order": [{"state": "the surface before the step", "is": "a minimum", "lengths_Å": {"F148–Hf30": 1.87}, "bonded_neighbours_Å": {"Hf30": "F148 1.87, F128 2.01, F134 2.02, F117 2.02, F139 2.04, F109 2.11", "F148": "Hf30 1.87"}, "bader_charges_e": {"Hf30": 2.91, "F148": -0.66}, "gap_eV": {"r²SCAN+rVV10": 6.04, "HSE06-D3(BJ)": 7.61}, "band_edges_from_the_vacuum_eV": {"r²SCAN+rVV10": {"highest_filled": -10.82, "lowest_empty": -4.78}, "HSE06-D3(BJ)": {"highest_filled": -11.98, "lowest_empty": -4.38}}, "dipole_e_Å": 0.0}, {"state": "the arriving gas", "is": "a molecule of HBr", "lengths_Å": {"H161–Br162": 1.42}, "stiff_vibrations_per_cm": [2637], "bonded_neighbours_Å": {"H161": "Br162 1.42", "Br162": "H161 1.42"}, "bader_charges_e": {"H161": 0.13, "Br162": -0.13}, "homo_lumo_gap_eV": {"r²SCAN+rVV10": 6.8, "HSE06-D3(BJ)": 7.32}}, {"state": "the adsorbed complex", "is": "a minimum off the path, the lowest that was found with the gas whole, which may lie at another site", "energy_eV": -0.7, "lengths_Å": {"H161–Br162": 1.47, "Br162–Hf30": 2.94, "H161–F141": 1.63}, "stiff_vibrations_per_cm": [2114], "bonded_neighbours_Å": {"Hf30": "F148 1.87, F134 2.05, F128 2.05, F117 2.06, F139 2.07, F109 2.10, Br162 2.94", "F141": "Hf21 1.94", "H161": "Br162 1.47", "Br162": "H161 1.47, Hf30 2.94"}, "bader_charges_e": {"Hf30": 2.89, "F141": -0.71, "H161": 0.31, "Br162": -0.22, "sum over the atoms from the gas": 0.09}, "gap_eV": {"r²SCAN+rVV10": 4.87, "HSE06-D3(BJ)": 5.93}, "dipole_e_Å": 0.2}, {"state": "the path's start", "is": "a minimum", "energy_eV": -0.66, "lengths_Å": {"Br162–Hf30": 3.0, "H161–F148": 4.09, "H161–Br162": 1.44, "F148–Hf30": 1.87}}, {"state": "the saddle", "is": "a saddle", "energy_eV": -0.1, "lengths_Å": {"Br162–Hf30": 2.79, "H161–F148": 1.33, "H161–Br162": 1.58, "F148–Hf30": 2.04}, "angles_deg": {"H161–Br162–Hf30": 60, "F148–Hf30–Br162": 67, "Br162–H161–F148": 143, "Hf30–F148–H161": 90}, "imaginary_wavenumber_per_cm": 364, "stiff_vibrations_per_cm": [1430], "bonded_neighbours_Å": {"Hf30": "F134 2.02, F117 2.02, F128 2.03, F148 2.04, F139 2.06, F109 2.07, Br162 2.79", "F148": "Hf30 2.04", "H161": "Br162 1.58", "Br162": "H161 1.58, Hf30 2.79"}, "bader_charges_e": {"Hf30": 2.89, "F148": -0.7, "H161": 0.45, "Br162": -0.38}, "gap_eV": {"r²SCAN+rVV10": 4.49, "HSE06-D3(BJ)": 5.55}, "dipole_e_Å": 0.27}, {"state": "the path's end", "is": "a minimum", "energy_eV": -0.32, "lengths_Å": {"Br162–Hf30": 2.57, "H161–F148": 0.96, "H161–Br162": 2.17, "F148–Hf30": 2.3}, "stiff_vibrations_per_cm": [3258], "bonded_neighbours_Å": {"Hf30": "F134 2.01, F117 2.03, F128 2.03, F109 2.06, F139 2.07, F148 2.30, Br162 2.57", "F148": "H161 0.96, Hf30 2.30", "H161": "F148 0.96", "Br162": "Hf30 2.57"}, "bader_charges_e": {"Hf30": 2.83, "F148": -0.75, "H161": 0.73, "Br162": -0.56}, "gap_eV": {"r²SCAN+rVV10": 4.0, "HSE06-D3(BJ)": 5.0}, "dipole_e_Å": 0.16}, {"state": "the surface after the step", "is": "a minimum", "lengths_Å": {"Br162–Hf30": 2.45}, "bonded_neighbours_Å": {"Hf30": "F128 2.00, F134 2.02, F117 2.02, F139 2.04, F109 2.11, Br162 2.45", "Br162": "Hf30 2.45"}, "bader_charges_e": {"Hf30": 2.79, "Br162": -0.53}, "gap_eV": {"r²SCAN+rVV10": 3.96, "HSE06-D3(BJ)": 4.94}, "band_edges_from_the_vacuum_eV": {"r²SCAN+rVV10": {"highest_filled": -8.66, "lowest_empty": -4.7}, "HSE06-D3(BJ)": {"highest_filled": -9.24, "lowest_empty": -4.29}}, "dipole_e_Å": 0.06}, {"state": "the leaving gas", "is": "a molecule of HF", "lengths_Å": {"H161–F148": 0.92}, "stiff_vibrations_per_cm": [4093], "bonded_neighbours_Å": {"F148": "H161 0.92", "H161": "F148 0.92"}, "bader_charges_e": {"F148": -0.72, "H161": 0.72}, "homo_lumo_gap_eV": {"r²SCAN+rVV10": 9.74, "HSE06-D3(BJ)": 10.74}}]}, "structures": {"about": "Positions in Å of the reacting groups and the atoms that hold them, with the vacuum along +z. The minima and saddles are r²SCAN+rVV10's. The slab is periodic in its plane, so two bonded atoms may be printed a cell apart.", "the path's start": "Hf30 4.24 6.51 17.86; F109 5.41 5.96 16.21; F117 3.89 4.50 18.12; F128 5.80 7.81 18.15; F134 3.56 8.29 17.11; F139 2.80 6.05 16.45; F148 3.28 6.82 19.43; H161 6.17 3.94 19.48; Br162 6.44 5.35 19.54", "the saddle": "Hf30 4.16 6.52 17.84; F109 5.40 5.98 16.27; F117 4.01 4.53 18.13; F128 5.92 7.48 18.23; F134 3.72 8.37 17.14; F139 2.90 6.11 16.27; F148 2.33 6.72 18.70; H161 2.89 6.65 19.90; Br162 4.28 6.54 20.63", "the path's end": "Hf30 4.18 6.52 17.85; F109 5.43 5.95 16.31; F117 3.97 4.52 18.10; F128 5.91 7.54 18.15; F134 3.61 8.35 17.25; F139 2.90 6.12 16.28; F148 2.00 6.61 18.57; H161 2.19 6.59 19.51; Br162 4.16 6.64 20.42", "the deeper bound state": "Hf30 4.27 6.52 17.84; F109 5.41 6.04 16.14; F117 3.92 4.50 18.08; F128 5.73 8.01 17.96; F134 3.49 8.27 17.08; F139 2.82 6.02 16.44; F141 7.95 6.92 18.82; F148 6.02 5.67 18.77; H161 6.93 6.22 18.86; Br162 3.09 6.94 19.96"}, "notes_on_the_results": {"doubts": ["DFT also converged a saddle 0.24 eV lower, on a proposed path that it didn't follow. That may belong to only a part of the step or lead to a poorer product, or the barrier may be that much lower."]}, "run_times": ["search for a molecule's low forms with the learned potential OrbMol-v2, 2 runs (2 atoms): 9 to 16 s each on 8 vCPUs (AMD EPYC).", "search for the step's paths with the learned potential PET-MAD and D3(BJ) (162 atoms): 10,068 s on 16 vCPUs (AMD EPYC).", "r²SCAN+rVV10 relaxation, with the learned potential PET-MAD choosing the steps, 13 runs (160 to 162 atoms): 63 to 745 s each on 16 vCPUs (AMD EPYC, Intel Xeon).", "r²SCAN+rVV10 single point, with a search for lower electronic states, 16 runs (160 to 162 atoms): 126 to 749 s each on 16 vCPUs (AMD EPYC, AMD EPYC 9755, Intel Xeon, Intel Xeon 6975P-C).", "r²SCAN+rVV10 relaxation of a molecule in the DFT code, with the learned potential PET-MAD choosing the steps, 3 runs (2 atoms): 12 to 17 s each on 8 vCPUs (AMD EPYC).", "r²SCAN+rVV10 single point of a molecule in the DFT code, with a search for lower electronic states, 5 runs (2 atoms): 13 to 36 s each on 8 vCPUs (AMD EPYC, AMD EPYC 9755).", "r²SCAN+rVV10 search for saddles and their ends in the DFT code, with the learned potential PET-MAD choosing the steps (162 atoms): 1,620 s on 16 vCPUs (Intel Xeon).", "rev-vdW-DF2 single point of a molecule in the DFT code, with a search for lower electronic states, 4 runs (2 atoms): 14 to 19 s each on 8 vCPUs (AMD EPYC).", "RPBE single point of a molecule in the DFT code, with a search for lower electronic states, 4 runs (2 atoms): 8 to 9 s each on 8 vCPUs (AMD EPYC).", "HSE06-D3(BJ) single point of a molecule in the DFT code, with a search for lower electronic states, 4 runs (2 atoms): 13 to 21 s each on 8 vCPUs (AMD EPYC).", "ωB97M-V single point of a molecule in the DFT code, with a search for lower electronic states, 4 runs (2 atoms): 32 to 66 s each on 8 vCPUs (AMD EPYC).", "rev-vdW-DF2 single point, with a search for lower electronic states, 4 runs (160 to 162 atoms): 76 to 118 s each on 16 vCPUs (AMD EPYC).", "RPBE single point, with a search for lower electronic states, 4 runs (160 to 162 atoms): 57 to 94 s each on 16 vCPUs (AMD EPYC, Intel Xeon).", "HSE06-D3(BJ) single point, with a search for lower electronic states, 2 runs (160 to 162 atoms): 26 s each on one H100.", "ωB97M-V single point, with a search for lower electronic states, 3 runs (160 atoms): 65 to 72 s each on one H200.", "rev-vdW-DF2 single points on 4 structures in the DFT code, with a search for lower electronic states (162 atoms): 696 s on 16 vCPUs (AMD EPYC 9755).", "RPBE single points on 4 structures in the DFT code, with a search for lower electronic states (162 atoms): 491 s on 16 vCPUs (AMD EPYC).", "HSE06-D3(BJ) single points on 4 structures in the DFT code, with a search for lower electronic states (162 atoms): 3,839 s on 16 vCPUs (Intel Xeon).", "a run of the DFT code that needed more memory (162 atoms): 4,389 s on 16 vCPUs (AMD EPYC).", "ωB97M-V single points on 4 structures in the DFT code, with a search for lower electronic states (162 atoms): 303 s on one H100.", "r²SCAN+rVV10 force constants by finite differences in the DFT code, 5 runs (160 to 162 atoms): 487 to 2,520 s each on 16 vCPUs (AMD EPYC, AMD EPYC 9755, Intel Xeon).", "r²SCAN+rVV10 force constants by finite differences in the DFT code, 2 runs (2 atoms): 31 to 41 s each on 8 vCPUs (AMD EPYC).", "search for bound states with the learned potential PET-MAD and D3(BJ) (162 atoms): 564 s on 16 vCPUs (AMD EPYC).", "ωB97M-V single point, with a search for lower electronic states (162 atoms): 80 s on one H100.", "HSE06-D3(BJ) single point, with a search for lower electronic states, 2 runs (160 atoms): 24 to 29 s each on one H200.", "search for low forms with the learned potential PET-MAD and D3(BJ) (160 atoms): 1,470 s on 16 vCPUs (AMD EPYC).", "r²SCAN+rVV10 relaxation of a molecule in the DFT code, with the learned potential OrbMol-v2 choosing the steps, 2 runs (2 atoms): 12 to 13 s each on 16 vCPUs (AMD EPYC)."]}